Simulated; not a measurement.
{"formula": "Fe3Co4", "space_group": "Cm", "property": "magnetocrystalline anisotropy and orbital moments", "method": {"name": "r²SCAN with spin–orbit coupling, in the projected form, by second variation, summed by tetrahedra, without the spins' canting", "program": "dft", "known_error": "On 20 ferromagnetic metals in our tests, given their measured structures and orders, it had the measured easy direction for 16 and the anisotropy constant within a factor of two for 10, but another order can reverse its sign. r²SCAN has no unique form for spins that can tilt. On 60 random magnets with small cells, in the DFT code but with smearing, older PAW data and coarser k-meshes, the spin–orbit part in its multicollinear form, which we trust less, differed from the projected form's by a median of 21%, and had the other sign for 6."}, "notes": ["The anisotropy is for 0 K, and includes the dipolar energy. We haven't tested the orbital moments against measurements.", "An element's sites are numbered as they come in the structure.", "The remaining notes are on the crystal's structure and ground state.", "r²SCAN puts the magnetic metals Cr, Fe and Co too low in energy beside many of their compounds, so one that has been made can seem unstable, most of all where that element is among its competing phases.", "r²SCAN can give a metal moments that are too large, or that the real one lacks, and can choose the wrong order."], "caution": "Some of these results are doubtful; see the notes after them.", "values": {"anisotropy_constant_MJ_per_m3": 0.083, "anisotropy_energy_meV_per_magnetic_atom": 0.0058, "easy_axis": "b", "hard_axis": "[102]", "direction_is_clear_of_the_k_point_error": false, "spin_magnetisation_T": 2.37, "orbital_moments_μB": {"spins along b": {"Fe1": 0.054, "Fe2": 0.055, "Fe3": 0.053, "Co1": 0.08, "Co2": 0.069, "Co3": 0.077, "Co4": 0.075}, "spins along [−0.64 0 1]": {"Fe1": 0.054, "Fe2": 0.054, "Fe3": 0.053, "Co1": 0.082, "Co2": 0.069, "Co3": 0.075, "Co4": 0.074}}}, "structure": {"cell": {"a": 8.473, "b": 3.994, "c": 4.707, "beta": 95.65}, "sites": [["Fe", "2a", 0, 0, 0], ["Fe", "2a", 0.1413, 0, 0.5627], ["Fe", "2a", 0.4293, 0, 0.7048], ["Co", "2a", 0.2853, 0, 0.1353], ["Co", "2a", 0.5721, 0, 0.2774], ["Co", "2a", 0.7133, 0, 0.8499], ["Co", "2a", 0.8566, 0, 0.4204]], "relaxed_in": "r²SCAN", "starting_structure": "a calculated one from the Alexandria database"}, "ground_state": {"method": "r²SCAN", "program": "dft", "energy_above_hull_meV_per_atom": 71, "magnetic_order": "ferromagnetic"}, "notes_on_the_results": {"notes": ["Spin–orbit coupling is added to the collinear state by second variation. In r²SCAN the spin moments within atomic spheres are Fe1 2.91, Fe2 2.97, Fe3 2.92, Co1 2.07, Co2 2.00, Co3 2.06, Co4 2.06 μB. The magnetic atoms are taken to be those of Fe1, Fe2, Fe3, Co1, Co2, Co3 and Co4.", "The easiest direction comes out as b. Spins along [−0.64 0 1] cost 0.0058 meV per magnetic atom more, and along [102], the hardest, 0.0194. The barrier between the first two is K = 0.083 MJ/m³, to within about 0.056 from the k-points and how they are summed. K is too near its error, so which direction is easier isn't settled.", "In meV per magnetic atom, the energy along [−0.64 0 1] less that along b is made of +0.0043 from spin–orbit coupling in second variation with smearing, +0.0015 from removing the smearing and +0.0000 from the dipolar fields between the atoms (without a sample's shape). Half the change in each element's spin–orbit energy is Fe +0.0035, Co +0.0008. That splits what two elements cause together equally between them, and would add up to the first part if second order were exact.", "Orbital moments are means over a site's atoms, projected on orthogonalised (Löwdin) atomic orbitals, in second variation, and positive where parallel to the atom's spin.", "The anisotropy field 2|K|/M would be 0.088 T and the hardness 0.14, but no field, magnetic hardness or energy product is given as a value, since K's sign isn't settled.", "The dipolar part is summed over the spin density of the run without spin–orbit coupling. It leaves out each atom's field on itself, taking an atom to be all the points that lie nearest to it.", "In its projected form, r²SCAN sees the spin density only along the direction that is being tested, so a tilt of the spins away from that direction has no exchange field. Symmetry lets the spins cant when they lie along some of these directions. The projected form leaves out the energy of that canting, which can exceed the whole anisotropy, and reverse its sign.", "The finest k-mesh has 3,840 points. The directions' energies are summed on it by tetrahedra, which have no smearing but converge more slowly with the k-mesh. The density, the spin and orbital moments and the elements' shares have a Gaussian smearing of 0.1 eV. The PAW data and the cutoff, of 561 eV, are the defaults of the DFT code.", "The remaining notes are on the crystal's structure and ground state.", "The crystal lies 71 meV per atom above another structure of this formula, one from Alexandria in space group I4/mmm."]}, "run_times": {"this_property": ["r²SCAN single point (7 atoms, 480 k-points, spin-polarised): 2.0 min on 4 vCPUs (Intel Xeon).", "NumPy and SciPy, dipolar sum over the spin density: 10 s on 4 vCPUs (Intel Xeon).", "r²SCAN single point with force-theorem magnetic anisotropy, continued from the converged state (7 atoms, 480 k-points, 3,840-point k-mesh for the non-self-consistent bands, spin-polarised): 29 min on 4 vCPUs (Intel Xeon).", "Together these used 2.1 vCPU-hours."]}}